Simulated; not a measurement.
{"formula": "ErReB4", "space_group": "Pbam", "property": "electric field gradients and quadrupole couplings", "method": {"name": "r²SCAN", "program": "our DFT code", "known_error": "In our tests on 74 crystals, 83 quadrupole couplings of various elements lay typically 10% from the measured ones, and within 25% four times in five, though small ones can be far off."}, "notes": ["The gradients are for atoms at rest. Vzz is the tensor's principal value of largest size. A coupling is the size of eQVzz/h, for the isotope's tabulated quadrupole moment Q (Stone, IAEA, INDC(NDS)-0833, 2021). A site's number counts its element's sites in the structure's order. The gradients are calculated with harder PAW data than usual, which can change the gradients at elements other than Re by about a tenth.", "Spin–orbit coupling is left out, which can move the gradients at and beside Re. In our tests it moved some heavy elements' by next to nothing, and Bi's in Bi₂Se₃ by over half.", "In our tests on five metals of lanthanides with 4f in the core, each relaxed in both codes, our DFT code's and VASP's gradients at atoms other than the lanthanide and Pt differed by up to a quarter, and small ones and their asymmetries by more.", "Any hyperfine field from the 4f moments of Er is left out.", "The remaining notes are on the crystal's structure and ground state.", "Er is calculated as trivalent, with its 4f electrons held in the core, so their moment and levels are left out. Its PAW file is pslibrary's, regenerated with an added f projector that was set by agreement with VASP.", "The ground state's values with spin–orbit coupling are our DFT code's without it, plus the changes that VASP finds in r²SCAN, since our DFT code can't add it with our PAW files that hold 4f electrons in the core."], "caution": "Some of these results are doubtful; see the notes after them.", "values": {"sites": {"Er": {"Vzz_1e21_V_per_m2": null}, "Re": {"Vzz_1e21_V_per_m2": 9.19, "asymmetry": 0.42, "Vzz_axis": "at 87° to its shortest bond (to B)", "isotope": "187Re", "quadrupole_coupling_size_MHz": 431, "highest_NQR_line_MHz": 125}, "B1": {"Vzz_1e21_V_per_m2": -0.79, "asymmetry": 0.42, "isotope": "11B", "quadrupole_coupling_size_MHz": 0.778, "highest_NQR_line_MHz": 0.4}, "B2": {"Vzz_1e21_V_per_m2": 0.71, "asymmetry": 0.51, "isotope": "11B", "quadrupole_coupling_size_MHz": 0.699, "highest_NQR_line_MHz": 0.364}, "B3": {"Vzz_1e21_V_per_m2": -0.85, "asymmetry": 0.68, "isotope": "11B", "quadrupole_coupling_size_MHz": 0.837, "highest_NQR_line_MHz": 0.449}, "B4": {"Vzz_1e21_V_per_m2": -0.69, "asymmetry": 0.9, "isotope": "11B", "quadrupole_coupling_size_MHz": 0.677, "highest_NQR_line_MHz": 0.382}}}, "structure": {"cell": {"a": 5.931, "b": 11.47, "c": 3.59}, "sites": [["Er", "4g", 0.1266, 0.15, 0], ["Re", "4g", 0.1334, 0.4127, 0], ["B", "4h", 0.0224, 0.6926, 0.5], ["B", "4h", 0.1142, 0.5477, 0.5], ["B", "4h", 0.1362, 0.9688, 0.5], ["B", "4h", 0.2117, 0.8151, 0.5]], "relaxed_in": "r²SCAN", "starting_structure": "a calculated one from the Materials Project"}, "ground_state": {"method": "r²SCAN", "program": "our DFT code", "energy_above_hull_meV_per_atom": 0, "magnetic_order_without_4f_moments": "none"}, "notes_on_the_results": {"notes": ["In 10²¹ V/m², Vzz comes out as −7.66 (asymmetry 0.86) at Er. That isn't given as a value, since the 4f electrons are frozen as a round shell, which leaves out their own gradient.", "By Löwdin's projections, Re's d orbitals hold 5.79 electrons, and dxy + dx²−y² − (dxz + dyz)/2 − dz² is −0.09, with z along the axis of Vzz. These counts move charge from anions to cations, so they compare only between sites with like neighbours, and to about 0.03 electron. A positive imbalance makes Vzz more positive, but uneven p orbitals, which aren't counted, often outweigh it.", "At B1, B2, B3 and B4, a coarser mesh of k-points may change the gradient by up to a quarter, or by 0.04 × 10²¹ V/m² where it is small.", "Where the asymmetry is near 1, Vzz's sign and axis say little."]}, "run_times": {"this_property": ["Our DFT code, r²SCAN single point with electric field gradients, 2 runs (24 atoms, 800 eV cutoff): 27 s (360 k-points) and 48 s (810 k-points) on 16 vCPUs (AMD EPYC).", "Our DFT code, r²SCAN single point (24 atoms, 360 k-points): 20 s on 16 vCPUs (AMD EPYC).", "Together these used 25 vCPU-minutes."]}}